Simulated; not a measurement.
{"formula": "W3MoFe8", "space_group": "P3m1", "property": "plasma frequency and Fermi velocity", "method": {"name": "r²SCAN", "program": "The DFT code and BoltzTraP2 26.3.1", "known_error": "In our tests on 28 metals, its plasma frequencies missed the measured ones by 13% in the median and were mostly too high, most of all in the magnets Fe and FeSn, at 1.7 and 2.6 times the measured."}, "notes": ["BoltzTraP2 interpolated the bands from 1117 irreducible k-points. The sums over the Fermi surface are at 300 K, without spin–orbit coupling. The plasma frequency is Drude's, unscreened. All electrons are taken to have one mean free path λ, which isn't calculated. Correlations that make electrons heavier are left out.", "These are the figures of the magnetic order that is given, and can change much with that order.", "The remaining notes are on the crystal's structure and ground state.", "r²SCAN puts the magnetic metals Cr, Fe and Co too low in energy beside many of their compounds, so one that has been made can seem unstable, most of all where that element is among its competing phases.", "r²SCAN can give a metal moments that are too large, or that the real one lacks, and can choose the wrong order."], "values": {"plasma_frequency_eV": 2.84, "rms_fermi_velocity_1e5_m_per_s": 2.44, "resistivity_times_mean_free_path_1e-16_ohm_m2": 15.8, "lowest_plasma_frequency_eV": 2.82, "highest_plasma_frequency_eV": 2.85, "resistivity_times_mean_free_path_along_best_axis_1e-16_ohm_m2": 15.2, "resistivity_times_mean_free_path_along_worst_axis_1e-16_ohm_m2": 16.1, "spin_polarisation_of_current_percent": -5}, "structure": {"cell": {"a": 4.789, "c": 7.811}, "sites": [["W", "1a", 0, 0, 0], ["W", "1a", 0, 0, 0.3791], ["W", "1b", "1/3", "2/3", 0.4989], ["Mo", "1b", "1/3", "2/3", 0.8789], ["Fe", "1c", "2/3", "1/3", 0.4392], ["Fe", "1c", "2/3", "1/3", 0.9392], ["Fe", "3d", 0.4969, 0.5031, 0.1894], ["Fe", "3d", 0.8365, 0.1635, 0.689]], "relaxed_in": "r²SCAN", "starting_structure": "a calculated one from the Alexandria database"}, "ground_state": {"method": "r²SCAN", "program": "dft", "energy_above_hull_meV_per_atom": 136, "magnetic_order": "ferromagnetic"}, "notes_on_the_results": {"notes": ["The plasma frequency is 2.85 eV in the ab plane and 2.82 along c, with a root mean square of 2.84.", "The resistivity times λ is 16.1 × 10⁻¹⁶ Ω m² in the ab plane and 15.2 along c, with a harmonic mean of 15.8.", "The mean plasma frequency is 1.96 eV for the majority spin and 2.05 eV for the minority spin, which add in squares. In these sums the two spins have 0.31 and 0.36 states per eV and atom, with root-mean-square velocities of 2.48 and 2.40 × 10⁵ m/s. With one relaxation time, the current's spin polarisation is 5%, in favour of the minority spin."]}, "run_times": {"this_property": ["r²SCAN single point with band energies, 11 runs (12 atoms, 864 k-points, spin-polarised): from 37 s (bands at 69 k-points) to 73 s (bands at 320 k-points) on 16 vCPUs (AMD EPYC), summing to 10 min.", "BoltzTraP2, band interpolation and Boltzmann transport, 4 runs (12 atoms, 17 bands): from 7 s (69 irreducible k-points) to 18 s (1,117 irreducible k-points) on 4 vCPUs (AMD EPYC), summing to 42 s.", "Together these used 2.8 vCPU-hours."]}}